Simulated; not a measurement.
{"material": "amorphous Sm₀.₉Al₀.₁O₁.₀₉N₀.₂₇ on GaAs", "family": "amorphous insulators on silicon, germanium and other cubic channels", "design": {"channel": "GaAs", "host": "Sm", "guest": "Al", "share": 0.1, "nitrogen": 0.2}, "what": "one periodic stack of amorphous Sm₀.₉Al₀.₁O₁.₀₉N₀.₂₇ and GaAs(001), with two interfaces", "formula": "Al5Ga48Sm48As40N17O66", "method": "A stack is periodic, with two abrupt interfaces on GaAs(001), and has no native oxide, interlayer, hydrogen or fixed charge. Both of the channel's faces end in Ga. The insulator has just enough extra anions to take the electrons of the faces' cut bonds. The insulator was melted and quenched between the faces by the learned potential PET-MAD, with every mass set to 25 u, under restraints that keep the channel whole, its back bonds free of anions, the anions apart and the film unpolarised. Then r²SCAN relaxed it for up to about eight steps at one k-point, with the channel's inner planes held, and lined up the two sides by the potentials at their atoms. The insulator's edges are medians over 6 cells of the glass alone, which PET-MAD quenched and r²SCAN relaxed. They are from PBE0 with 1/ε∞ of exact exchange, in one snapshot of PET-MAD's zero-point and 300 K vibrations. The channel's edges are HSE06's at r²SCAN's lattice, with the valence edge raised as spin–orbit coupling raises r²SCAN's. The code is our DFT code, but for the channel's lattice and spin–orbit shift and the glass's ε∞, which are VASP's.", "check_against_measurements": {"summary": "This method failed its check, against internal photoemission from one group on 12 channels and photoemission from seven groups on silicon. Between channels, a change in the insulator's conduction edge over the channel's valence edge was 0.68 eV off (root mean square), where 0.5 was allowed and predicting no change gives 0.70. A change of insulator was 0.69 eV off for electrons, against 0.64, and 0.87 for holes, against 0.92. Without silica, both were about twice as far off as predicting no change. Against internal photoemission, the conduction edges of insulators other than silica lay 0.5 eV too low on silicon, on average, and 0.5 eV too high on germanium. Barriers for holes were 0.7 eV too high on average, and Al₂O₃'s and HfO₂'s on silicon 0.9 to 2.3 eV too high. Nine of the alloy channels weren't compared, SiGe among them. The channel's gap, which the barrier for electrons subtracts, is unchecked, as are the density, the permittivity and the bonds.", "properties": {}}, "known_limit": "Where our DFT code holds a lanthanide's 4f shell in the core, it uses pslibrary's PAW files with an added f projector. That projector was set by agreement with VASP, so a repeat in VASP isn't wholly independent.", "caveats": ["The potential feels no long-range field, and it sets where the ions near the interface end up, and so the interface's dipole. Melting eight pairs again in r²SCAN moved their mean barriers by up to 0.7 eV, and the standard errors leave that out.", "A stack has a gap if r²SCAN gives it over 0.3 eV at its one k-point. The others are averaged in, and the mean is unsound if they are the majority.", "The learned potential treated Sm as Y. DFT has Sm with its 4f shell in the core, so the edges leave out any 4f levels.", "By our own rule, a cell is partly crystallised if its cations' strongest Bragg peak is over half a perfect crystal's. Glassy ones have 0.15 to 0.4 of it, and some lie between.", "The hybrid's gaps of these glasses can miss those of real films by about 2 eV either way. Silica's is 9.9 eV against a measured 8.9 (Afanas'ev and Stesmans, 2000)."], "this_stack": {"electron_barrier_ev": 1.874, "hole_barrier_ev": 0.639, "r2scan_gap_at_one_k_point_ev": 1.244}, "mean_of_all_stacks": {"electron_barrier_ev": 1.511, "hole_barrier_ev": 1.001, "percent_with_a_gap": 90.0}, "partly_crystallised": false, "strongest_bragg_peak_of_the_cations": 0.207, "mean_atom_of_the_channel_faces": {"bonds_to_insulator_anions": 2.062, "bonds_to_insulator_cations": 0.0, "bonds_along_the_face": 0.0, "share_with_under_four_bonds": 0.062}, "largest_force_left_ev_angstrom": 0.821, "quench_ps": 13.8, "structure_from_learned_potential": {"lattice_angstrom": [[11.336, 0.0, 0.0], [0.0, 11.336, 0.0], [0.0, 0.0, 32.175]], "sites_fractional": [["Ga", 0.9895, 0.9808, 0.4266], ["Ga", 0.3066, 0.2743, 0.4512], ["Ga", 0.0017, 0.5111, 0.4393], ["Ga", 0.3393, 0.7428, 0.477], ["Ga", 0.5126, 0.9915, 0.4338], ["Ga", 0.7864, 0.2974, 0.4531], ["Ga", 0.4818, 0.4713, 0.4329], ["Ga", 0.7722, 0.7733, 0.4364], ["As", 0.1408, 0.3731, 0.404], ["As", 0.3792, 0.1273, 0.3968], ["As", 0.1431, 0.8621, 0.3971], ["As", 0.3736, 0.6361, 0.4053], ["As", 0.6435, 0.3753, 0.3988], ["As", 0.8689, 0.1382, 0.3994], ["As", 0.6366, 0.8753, 0.3909], ["As", 0.8781, 0.6289, 0.3942], ["Ga", 0.0082, 0.2544, 0.3557], ["Ga", 0.2484, 0.0001, 0.3516], ["Ga", 0.0057, 0.7537, 0.3515], ["Ga", 0.2504, 0.5017, 0.356], ["Ga", 0.5063, 0.2511, 0.3525], ["Ga", 0.756, 0.0097, 0.351], ["Ga", 0.499, 0.7479, 0.3535], ["Ga", 0.7535, 0.5043, 0.3512], ["As", 0.125, 0.125, 0.3083], ["As", 0.375, 0.375, 0.3083], ["As", 0.125, 0.625, 0.3083], ["As", 0.375, 0.875, 0.3083], ["As", 0.625, 0.125, 0.3083], ["As", 0.875, 0.375, 0.3083], ["As", 0.625, 0.625, 0.3083], ["As", 0.875, 0.875, 0.3083], ["Ga", 0.0, 0.0, 0.2643], ["Ga", 0.25, 0.25, 0.2643], ["Ga", 0.0, 0.5, 0.2643], ["Ga", 0.25, 0.75, 0.2643], ["Ga", 0.5, 0.0, 0.2643], ["Ga", 0.75, 0.25, 0.2643], ["Ga", 0.5, 0.5, 0.2643], ["Ga", 0.75, 0.75, 0.2643], ["As", 0.125, 0.375, 0.2202], ["As", 0.375, 0.125, 0.2202], ["As", 0.125, 0.875, 0.2202], ["As", 0.375, 0.625, 0.2202], ["As", 0.625, 0.375, 0.2202], ["As", 0.875, 0.125, 0.2202], ["As", 0.625, 0.875, 0.2202], ["As", 0.875, 0.625, 0.2202], ["Ga", 0.0, 0.25, 0.1762], ["Ga", 0.25, 0.0, 0.1762], ["Ga", 0.0, 0.75, 0.1762], ["Ga", 0.25, 0.5, 0.1762], ["Ga", 0.5, 0.25, 0.1762], ["Ga", 0.75, 0.0, 0.1762], ["Ga", 0.5, 0.75, 0.1762], ["Ga", 0.75, 0.5, 0.1762], ["As", 0.125, 0.125, 0.1321], ["As", 0.375, 0.375, 0.1321], ["As", 0.125, 0.625, 0.1321], ["As", 0.375, 0.875, 0.1321], ["As", 0.625, 0.125, 0.1321], ["As", 0.875, 0.375, 0.1321], ["As", 0.625, 0.625, 0.1321], ["As", 0.875, 0.875, 0.1321], ["Ga", 0.9978, 0.0077, 0.0874], ["Ga", 0.2519, 0.2459, 0.0896], ["Ga", 0.996, 0.5086, 0.0869], ["Ga", 0.2437, 0.7493, 0.0884], ["Ga", 0.503, 0.9948, 0.0875], ["Ga", 0.7468, 0.2552, 0.0886], ["Ga", 0.5025, 0.4975, 0.0867], ["Ga", 0.7491, 0.7491, 0.0861], ["As", 0.1315, 0.3778, 0.0475], ["As", 0.3748, 0.1209, 0.0417], ["As", 0.1185, 0.8752, 0.0433], ["As", 0.3697, 0.6252, 0.0442], ["As", 0.6363, 0.3821, 0.0403], ["As", 0.8664, 0.1315, 0.0431], ["As", 0.6225, 0.869, 0.0416], ["As", 0.8677, 0.6282, 0.0352], ["Ga", 0.9723, 0.2899, 0.0067], ["Ga", 0.2759, 0.9574, 0.0005], ["Ga", 0.9578, 0.8049, 0.9957], ["Ga", 0.2793, 0.4761, 0.0006], ["Ga", 0.5518, 0.2054, 0.0089], ["Ga", 0.7348, 0.0053, 0.9965], ["Ga", 0.4855, 0.7483, 0.9978], ["Ga", 0.7586, 0.4938, 0.9774], ["N", 0.5867, 0.8467, 0.8923], ["Sm", 0.8611, 0.0704, 0.5044], ["N", 0.7448, 0.2426, 0.5067], ["Sm", 0.349, 0.9608, 0.7969], ["O", 0.0815, 0.7436, 0.8358], ["O", 0.9592, 0.1175, 0.6597], ["N", 0.0373, 0.5933, 0.4873], ["Al", 0.8656, 0.918, 0.5754], ["Sm", 0.0626, 0.589, 0.6919], ["Sm", 0.9668, 0.2721, 0.6995], ["O", 0.8139, 0.9092, 0.6261], ["Sm", 0.0114, 0.5654, 0.9502], ["O", 0.888, 0.6524, 0.7268], ["Sm", 0.7576, 0.0915, 0.6515], ["O", 0.1683, 0.0606, 0.8139], ["Sm", 0.6876, 0.225, 0.9128], ["Sm", 0.7847, 0.6641, 0.785], ["Sm", 0.171, 0.8059, 0.8933], ["Sm", 0.5184, 0.2053, 0.8169], ["N", 0.9274, 0.4484, 0.6602], ["O", 0.2259, 0.4911, 0.6711], ["Sm", 0.8659, 0.6701, 0.6081], ["N", 0.3647, 0.762, 0.798], ["O", 0.2015, 0.7244, 0.7054], ["Sm", 0.5103, 0.6657, 0.7626], ["Sm", 0.5516, 0.9369, 0.7225], ["Sm", 0.6575, 0.9032, 0.8258], ["O", 0.4871, 0.7617, 0.6982], ["Sm", 0.7617, 0.5345, 0.6915], ["O", 0.3942, 0.3945, 0.9658], ["Sm", 0.4167, 0.0735, 0.6161], ["N", 0.2195, 0.8227, 0.5076], ["O", 0.7597, 0.284, 0.6025], ["O", 0.05, 0.0337, 0.4781], ["Sm", 0.0427, 0.5391, 0.8283], ["O", 0.5419, 0.1404, 0.8819], ["Sm", 0.028, 0.7782, 0.5001], ["O", 0.934, 0.785, 0.5591], ["O", 0.0532, 0.2202, 0.9634], ["O", 0.9766, 0.3432, 0.8331], ["O", 0.2471, 0.2006, 0.6352], ["Sm", 0.4056, 0.5689, 0.6651], ["Sm", 0.4732, 0.9855, 0.9164], ["Al", 0.1981, 0.0634, 0.8696], ["Sm", 0.2636, 0.4374, 0.7563], ["O", 0.9593, 0.0382, 0.5632], ["Sm", 0.5897, 0.8033, 0.6285], ["Sm", 0.207, 0.3803, 0.6162], ["N", 0.8465, 0.4776, 0.5635], ["Sm", 0.9644, 0.916, 0.8233], ["N", 0.1904, 0.2223, 0.8901], ["O", 0.1107, 0.5687, 0.7628], ["O", 0.06, 0.4946, 0.8926], ["O", 0.9942, 0.8609, 0.759], ["O", 0.9005, 0.4014, 0.9698], ["Al", 0.7432, 0.3455, 0.5508], ["O", 0.2018, 0.0335, 0.9571], ["O", 0.8703, 0.1645, 0.9108], ["O", 0.8224, 0.8031, 0.8512], ["O", 0.5865, 0.472, 0.6663], ["O", 0.3924, 0.8683, 0.9732], ["Sm", 0.165, 0.7529, 0.7703], ["Sm", 0.2402, 0.9962, 0.475], ["Sm", 0.88, 0.828, 0.6963], ["O", 0.8078, 0.0211, 0.8141], ["Sm", 0.9913, 0.0422, 0.942], ["O", 0.9188, 0.3838, 0.4664], ["O", 0.1795, 0.4616, 0.956], ["O", 0.564, 0.9866, 0.6519], ["O", 0.4788, 0.2343, 0.6702], ["O", 0.8446, 0.5405, 0.8317], ["O", 0.591, 0.0458, 0.4804], ["O", 0.4995, 0.1963, 0.5737], ["O", 0.6557, 0.2551, 0.7767], ["O", 0.6867, 0.7244, 0.4816], ["Sm", 0.7638, 0.7904, 0.9152], ["O", 0.6751, 0.7182, 0.5732], ["O", 0.3979, 0.724, 0.6238], ["Sm", 0.0233, 0.4361, 0.5266], ["O", 0.3966, 0.448, 0.6061], ["O", 0.8027, 0.5996, 0.931], ["N", 0.6227, 0.109, 0.9697], ["O", 0.7524, 0.9546, 0.5399], ["O", 0.4304, 0.6685, 0.5196], ["Al", 0.5071, 0.4886, 0.945], ["Sm", 0.0922, 0.091, 0.6118], ["Sm", 0.4447, 0.7154, 0.8643], ["O", 0.7499, 0.9806, 0.7083], ["Sm", 0.2395, 0.2238, 0.9557], ["N", 0.3159, 0.9464, 0.8739], ["O", 0.0445, 0.7555, 0.9474], ["O", 0.6004, 0.6488, 0.8289], ["Sm", 0.5535, 0.3394, 0.6185], ["N", 0.4218, 0.3777, 0.4755], ["O", 0.2179, 0.4273, 0.8235], ["Sm", 0.0025, 0.3041, 0.8983], ["O", 0.6579, 0.8032, 0.7646], ["O", 0.6903, 0.342, 0.8558], ["O", 0.9186, 0.2284, 0.764], ["Sm", 0.6812, 0.5222, 0.8743], ["O", 0.3225, 0.1608, 0.494], ["N", 0.5373, 0.0274, 0.7897], ["Sm", 0.0955, 0.2339, 0.7962], ["N", 0.8506, 0.9103, 0.9669], ["Sm", 0.5648, 0.3532, 0.7256], ["Sm", 0.3152, 0.8179, 0.5718], ["Sm", 0.7998, 0.3686, 0.7991], ["O", 0.4806, 0.9141, 0.5716], ["O", 0.7544, 0.2357, 0.6972], ["O", 0.4231, 0.8881, 0.4678], ["Sm", 0.6964, 0.5905, 0.5288], ["O", 0.028, 0.3082, 0.5907], ["O", 0.6483, 0.4151, 0.941], ["O", 0.4273, 0.5129, 0.7316], ["O", 0.5448, 0.6293, 0.9646], ["O", 0.0621, 0.9788, 0.8836], ["Sm", 0.3131, 0.1809, 0.7075], ["N", 0.1528, 0.2845, 0.7329], ["O", 0.2055, 0.4515, 0.5511], ["Sm", 0.7669, 0.1114, 0.757], ["O", 0.2773, 0.6502, 0.8912], ["N", 0.3457, 0.9908, 0.7226], ["O", 0.4758, 0.5097, 0.8912], ["Sm", 0.5272, 0.2106, 0.5087], ["O", 0.7381, 0.7042, 0.6594], ["O", 0.9921, 0.7278, 0.6521], ["N", 0.6963, 0.5023, 0.7556], ["O", 0.6, 0.4211, 0.5471], ["O", 0.4068, 0.2797, 0.7622], ["Al", 0.8962, 0.3766, 0.6101], ["Sm", 0.3875, 0.4866, 0.5381], ["Sm", 0.2709, 0.462, 0.8889], ["O", 0.884, 0.8803, 0.459], ["Sm", 0.3025, 0.8521, 0.6756], ["Sm", 0.5911, 0.8723, 0.5184], ["N", 0.2468, 0.954, 0.615]]}, "structure_after_r2scan": {"lattice_angstrom": [[11.336, 0.0, 0.0], [0.0, 11.336, 0.0], [0.0, 0.0, 32.175]], "sites_fractional": [["Ga", 0.9797, 0.9842, 0.4231], ["Ga", 0.2976, 0.2861, 0.4495], ["Ga", 0.9839, 0.5192, 0.4374], ["Ga", 0.3226, 0.7493, 0.4701], ["Ga", 0.5079, 0.9943, 0.4311], ["Ga", 0.7836, 0.2901, 0.4474], ["Ga", 0.4798, 0.4798, 0.4308], ["Ga", 0.7601, 0.7735, 0.4285], ["As", 0.1361, 0.3841, 0.4038], ["As", 0.376, 0.1346, 0.3961], ["As", 0.1359, 0.8653, 0.3951], ["As", 0.3705, 0.6389, 0.4016], ["As", 0.6388, 0.3784, 0.3972], ["As", 0.8648, 0.1401, 0.3947], ["As", 0.627, 0.8808, 0.3861], ["As", 0.8742, 0.6329, 0.3891], ["Ga", 0.0102, 0.2581, 0.3553], ["Ga", 0.2494, 0.0015, 0.3517], ["Ga", 0.0069, 0.7557, 0.3496], ["Ga", 0.2511, 0.5031, 0.3551], ["Ga", 0.5059, 0.2527, 0.3521], ["Ga", 0.7556, 0.0097, 0.349], ["Ga", 0.4961, 0.7465, 0.3515], ["Ga", 0.751, 0.5018, 0.3497], ["As", 0.125, 0.125, 0.3083], ["As", 0.375, 0.375, 0.3083], ["As", 0.125, 0.625, 0.3083], ["As", 0.375, 0.875, 0.3083], ["As", 0.625, 0.125, 0.3083], ["As", 0.875, 0.375, 0.3083], ["As", 0.625, 0.625, 0.3083], ["As", 0.875, 0.875, 0.3083], ["Ga", 0.0, 0.0, 0.2643], ["Ga", 0.25, 0.25, 0.2643], ["Ga", 0.0, 0.5, 0.2643], ["Ga", 0.25, 0.75, 0.2643], ["Ga", 0.5, 0.0, 0.2643], ["Ga", 0.75, 0.25, 0.2643], ["Ga", 0.5, 0.5, 0.2643], ["Ga", 0.75, 0.75, 0.2643], ["As", 0.125, 0.375, 0.2202], ["As", 0.375, 0.125, 0.2202], ["As", 0.125, 0.875, 0.2202], ["As", 0.375, 0.625, 0.2202], ["As", 0.625, 0.375, 0.2202], ["As", 0.875, 0.125, 0.2202], ["As", 0.625, 0.875, 0.2202], ["As", 0.875, 0.625, 0.2202], ["Ga", 0.0, 0.25, 0.1762], ["Ga", 0.25, 0.0, 0.1762], ["Ga", 0.0, 0.75, 0.1762], ["Ga", 0.25, 0.5, 0.1762], ["Ga", 0.5, 0.25, 0.1762], ["Ga", 0.75, 0.0, 0.1762], ["Ga", 0.5, 0.75, 0.1762], ["Ga", 0.75, 0.5, 0.1762], ["As", 0.125, 0.125, 0.1321], ["As", 0.375, 0.375, 0.1321], ["As", 0.125, 0.625, 0.1321], ["As", 0.375, 0.875, 0.1321], ["As", 0.625, 0.125, 0.1321], ["As", 0.875, 0.375, 0.1321], ["As", 0.625, 0.625, 0.1321], ["As", 0.875, 0.875, 0.1321], ["Ga", 0.9991, 0.0039, 0.0884], ["Ga", 0.2549, 0.2405, 0.0903], ["Ga", 0.9938, 0.5104, 0.0888], ["Ga", 0.2443, 0.7476, 0.0896], ["Ga", 0.5047, 0.9923, 0.0883], ["Ga", 0.7487, 0.2519, 0.0896], ["Ga", 0.5082, 0.4934, 0.0887], ["Ga", 0.7485, 0.7484, 0.0874], ["As", 0.1253, 0.3734, 0.0515], ["As", 0.3741, 0.1115, 0.0442], ["As", 0.1135, 0.8663, 0.0449], ["As", 0.3711, 0.6158, 0.0487], ["As", 0.6379, 0.3772, 0.0429], ["As", 0.8607, 0.1201, 0.0453], ["As", 0.6167, 0.861, 0.043], ["As", 0.8607, 0.6181, 0.0396], ["Ga", 0.9729, 0.273, 0.0113], ["Ga", 0.2792, 0.9399, 0.0047], ["Ga", 0.9439, 0.7886, 0.0015], ["Ga", 0.2855, 0.4581, 0.0092], ["Ga", 0.5316, 0.2211, 0.0057], ["Ga", 0.7211, 0.0023, 0.9986], ["Ga", 0.4883, 0.7269, 0.0003], ["Ga", 0.7595, 0.4743, 0.9812], ["N", 0.5852, 0.8225, 0.9005], ["Sm", 0.8264, 0.0523, 0.4993], ["N", 0.7436, 0.2402, 0.501], ["Sm", 0.3486, 0.9525, 0.7962], ["O", 0.0769, 0.7387, 0.8382], ["O", 0.9503, 0.0848, 0.657], ["N", 0.9856, 0.5923, 0.4893], ["Al", 0.8394, 0.8859, 0.5713], ["Sm", 0.0678, 0.5658, 0.6937], ["Sm", 0.9659, 0.2474, 0.6961], ["O", 0.8077, 0.8882, 0.6234], ["Sm", 0.0261, 0.5411, 0.9606], ["O", 0.8916, 0.6427, 0.7194], ["Sm", 0.7399, 0.0754, 0.6461], ["O", 0.1612, 0.0411, 0.8179], ["Sm", 0.6913, 0.2004, 0.913], ["Sm", 0.8126, 0.6719, 0.7836], ["Sm", 0.1668, 0.7912, 0.8989], ["Sm", 0.5144, 0.1977, 0.8183], ["N", 0.9423, 0.4297, 0.6518], ["O", 0.23, 0.4518, 0.6752], ["Sm", 0.8934, 0.6276, 0.6088], ["N", 0.3697, 0.7532, 0.7984], ["O", 0.2273, 0.6794, 0.7082], ["Sm", 0.5245, 0.6408, 0.765], ["Sm", 0.5497, 0.9136, 0.7212], ["Sm", 0.6522, 0.91, 0.8336], ["O", 0.4941, 0.7357, 0.6953], ["Sm", 0.7622, 0.5087, 0.6897], ["O", 0.4283, 0.3404, 0.978], ["Sm", 0.4065, 0.0525, 0.6118], ["N", 0.2038, 0.8244, 0.5015], ["O", 0.7628, 0.2609, 0.5969], ["O", 0.0324, 0.0396, 0.4741], ["Sm", 0.0459, 0.5315, 0.8358], ["O", 0.5675, 0.0881, 0.8766], ["Sm", 0.0089, 0.7876, 0.4972], ["O", 0.8872, 0.7456, 0.5524], ["O", 0.062, 0.2028, 0.9704], ["O", 0.9694, 0.33, 0.8373], ["O", 0.2371, 0.1794, 0.6319], ["Sm", 0.4017, 0.5524, 0.6665], ["Sm", 0.4711, 0.9669, 0.9229], ["Al", 0.201, 0.045, 0.873], ["Sm", 0.2602, 0.4194, 0.7543], ["O", 0.9509, 0.982, 0.5538], ["Sm", 0.5885, 0.7761, 0.6229], ["Sm", 0.2017, 0.3637, 0.6136], ["N", 0.86, 0.4499, 0.5604], ["Sm", 0.9682, 0.917, 0.8257], ["N", 0.2044, 0.2028, 0.8931], ["O", 0.0991, 0.557, 0.7671], ["O", 0.06, 0.4671, 0.9012], ["O", 0.9814, 0.843, 0.7597], ["O", 0.9008, 0.3816, 0.9754], ["Al", 0.7427, 0.3363, 0.5466], ["O", 0.2134, 0.0105, 0.9591], ["O", 0.8724, 0.1363, 0.9185], ["O", 0.8224, 0.8001, 0.8533], ["O", 0.5831, 0.4565, 0.6643], ["O", 0.3851, 0.8397, 0.9775], ["Sm", 0.1697, 0.7421, 0.7718], ["Sm", 0.2272, 0.0074, 0.4713], ["Sm", 0.8877, 0.8235, 0.6898], ["O", 0.8076, 0.0278, 0.8195], ["Sm", 0.9976, 0.0172, 0.9521], ["O", 0.9157, 0.3769, 0.457], ["O", 0.2137, 0.4379, 0.9596], ["O", 0.5556, 0.9628, 0.6485], ["O", 0.4787, 0.2092, 0.6669], ["O", 0.8442, 0.5372, 0.8353], ["O", 0.5976, 0.0391, 0.4762], ["O", 0.4929, 0.1773, 0.5684], ["O", 0.6512, 0.2482, 0.7759], ["O", 0.6762, 0.7101, 0.4709], ["Sm", 0.7717, 0.7715, 0.9196], ["O", 0.6451, 0.6977, 0.5606], ["O", 0.3908, 0.7022, 0.6201], ["Sm", 0.0283, 0.4107, 0.5197], ["O", 0.3929, 0.4325, 0.6046], ["O", 0.8082, 0.5787, 0.9376], ["N", 0.6059, 0.105, 0.9722], ["O", 0.7223, 0.9407, 0.5421], ["O", 0.4121, 0.6777, 0.5116], ["Al", 0.5121, 0.457, 0.9511], ["Sm", 0.0771, 0.0656, 0.6041], ["Sm", 0.4333, 0.7046, 0.8658], ["O", 0.7454, 0.9653, 0.7048], ["Sm", 0.2528, 0.2061, 0.961], ["N", 0.3163, 0.9257, 0.8762], ["O", 0.0306, 0.742, 0.9526], ["O", 0.5823, 0.62, 0.8334], ["Sm", 0.5542, 0.3229, 0.6139], ["N", 0.4154, 0.3866, 0.4717], ["O", 0.2092, 0.3967, 0.8228], ["Sm", 0.0054, 0.2758, 0.9018], ["O", 0.6632, 0.7956, 0.7694], ["O", 0.6759, 0.326, 0.8561], ["O", 0.9128, 0.2193, 0.7631], ["Sm", 0.6804, 0.5099, 0.8784], ["O", 0.3019, 0.1784, 0.4933], ["N", 0.541, 0.0224, 0.7863], ["Sm", 0.0923, 0.2212, 0.7981], ["N", 0.8395, 0.8978, 0.9738], ["Sm", 0.5579, 0.3265, 0.7215], ["Sm", 0.2916, 0.7939, 0.5683], ["Sm", 0.7974, 0.363, 0.7995], ["O", 0.4575, 0.8963, 0.5679], ["O", 0.7484, 0.2287, 0.6937], ["O", 0.4095, 0.8927, 0.4613], ["Sm", 0.7602, 0.5997, 0.5193], ["O", 0.0288, 0.2725, 0.5834], ["O", 0.6544, 0.3922, 0.9442], ["O", 0.4346, 0.4878, 0.7335], ["O", 0.5426, 0.5978, 0.9711], ["O", 0.0637, 0.97, 0.889], ["Sm", 0.3015, 0.1582, 0.7039], ["N", 0.1444, 0.2623, 0.7322], ["O", 0.203, 0.4601, 0.5485], ["Sm", 0.7589, 0.0946, 0.7572], ["O", 0.2569, 0.6222, 0.8851], ["N", 0.3312, 0.9646, 0.7223], ["O", 0.4678, 0.4765, 0.8993], ["Sm", 0.5245, 0.213, 0.5038], ["O", 0.7488, 0.6755, 0.6513], ["O", 0.0223, 0.7143, 0.6489], ["N", 0.7047, 0.5053, 0.7562], ["O", 0.5984, 0.401, 0.5443], ["O", 0.3966, 0.2559, 0.7604], ["Al", 0.9022, 0.3466, 0.6039], ["Sm", 0.397, 0.4936, 0.5367], ["Sm", 0.2757, 0.4291, 0.8885], ["O", 0.8676, 0.882, 0.4524], ["Sm", 0.2952, 0.8276, 0.6725], ["Sm", 0.5665, 0.8436, 0.5134], ["N", 0.2296, 0.932, 0.6127]]}, "definitions": "The barrier for holes is the channel's valence edge less the insulator's, and that for electrons is the insulator's conduction edge less the channel's. By our own rule, the glass's valence edge passes over one filled level for every 20 anions, which in oxides usually puts it 0.2 to 0.7 eV under the highest, and with nitrogen can put it further. Its conduction edge passes over up to as many empty levels that are spread over fewer than ten atoms.", "run_times": ["r²SCAN and HSE06 on the channel's crystal in our DFT code (8 atoms): 46 s on 16 vCPUs (Intel Xeon).", "melt, quench and vibrations of the glass with PET-MAD, 6 runs (97 atoms): 1,919 to 2,380 s each on 4 vCPUs (AMD EPYC).", "r²SCAN relaxation of the glass in our DFT code, 6 runs (97 atoms): 232 to 1,202 s each on 16 vCPUs (AMD EPYC, Intel Xeon).", "levels of the glass in our DFT code, once with HSE06 and twice with dielectric-dependent PBE0, 6 runs (97 atoms): 254 to 548 s each on 16 vCPUs (AMD EPYC, Intel Xeon).", "melt and quench of the insulator on the channel with PET-MAD, 10 runs (224 atoms): 637 to 1,278 s each on 16 vCPUs (AMD EPYC, Intel Xeon).", "r²SCAN relaxation of the stack in our DFT code, 10 runs (224 atoms): 346 to 1,030 s each on 16 vCPUs (AMD EPYC, Intel Xeon)."]}